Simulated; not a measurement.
{"formula": "La2GeSi3", "space_group": "Fmmm", "property": "optical response and colour of a metal", "method": {"name": "r²SCAN", "program": "dft", "known_error": "In our tests on 21 metals, its reflectance near 633 nm missed the measured one by 4 percentage points in the median, but by 19 to 28 in copper, TiN and AuAl₂, and in an earlier test by 38 in VN."}, "notes": ["The spectrum is that of independent particles, without local fields or spin–orbit coupling. The free electrons' damping isn't calculated, but taken as 0.1 eV. The transitions between bands are smeared by 0.1 eV, and their lifetimes, which would smooth peaks and dips, are left out.", "A reflectance is a flat surface's at normal incidence, and the colour is that of its mirror reflection in daylight. They and ε are means over polarisations. The film is free-standing and has that mean ε, and the sunlight is AM1.5G. The sphere is far smaller than the wavelength, and a value for a range is a mean over photon energy.", "r²SCAN misplaces the f levels of La, so the transitions from or to them are unreliable.", "The lowest plasmon is taken as the first energy at which ε₁ rises through zero with an ε₂ under 2, or under 5 if that zero is sharp. The strongest peak of energy loss can lie far higher. Over 8 eV ε₁ often grazes zero, so the plasmon can be many eV wide, and another zero could have counted. Its energy hasn't been tested against measurement."], "caution": "The crystal's structure or ground state is in some doubt; see the notes after the results.", "structure": {"cell": {"a": 8.495, "b": 8.783, "c": 14.355}, "sites": [["La", "8f", 0.25, 0.25, 0.25], ["La", "8h", 0, 0.2482, 0], ["Ge", "8i", 0, 0, 0.3345], ["Si", "8i", 0, 0, 0.1625], ["Si", "16n", 0.2436, 0, 0.082]], "relaxed_in": "r²SCAN", "starting_structure": "a calculated one from the Alexandria database"}, "values": {"unscreened_plasma_energy_of_free_electrons_eV": 5.18, "least_unscreened_plasma_energy_over_polarisations_eV": 3.51, "polarisation_of_plasmon_and_onset": "along a", "lowest_plasmon_eV": 13.87, "interband_onset_eV": null, "reflectance_percent": {"450 nm": 54, "550 nm": 61, "633 nm": 65, "650 nm": 65}, "permittivity_at_633_nm": {"ε1": -12, "ε2": 16}, "interband_ε2": {"0.5 eV": 51, "0.75 eV": 42, "1 eV": 47, "1.25 eV": 38, "1.5 eV": 27, "2 eV": 15, "3 eV": 8.9, "5 eV": 7.8}, "plasmonic_quality_−ε1/ε2_at_633_nm": 0.76, "colour_CIELAB": {"L*": 83, "a*": -1, "b*": 7, "C*": 7}, "sunlight_absorbed_by_an_opaque_piece_percent": 34, "daylight_through_a_10_nm_film_percent": 31, "width_of_hyperbolic_range_eV": 0.0, "absorption_of_a_small_sphere_in_water_um2_per_um3": {"400 to 700 nm": 19, "700 to 1350 nm": 4.3}, "mean_interband_ε2_from_800_to_2500_nm": 40}, "ground_state": {"method": "r²SCAN", "program": "dft", "energy_above_hull_meV_per_atom": 51, "magnetic_order": "none"}, "notes_on_the_results": {"notes": ["The free electrons' plasma energy is 5.18 eV (6.0 along a, 3.5 along b and 5.6 along c). The plasmon is given for light polarised along a, where the crystal conducts best. With the transitions between bands, the lowest plasmon lies at 13.87 eV, where that polarisation's ε₁ rises through zero and ε₂, with the free electrons' part, is 0.26.", "Up to 8 eV, the mean ε₂ of the transitions between bands has a local peak of 13 at 4.0 eV. For light polarised along a, the ε₂ of the transitions between bands is already over 1 at 0.3 eV, the lowest energy that is looked at, so no onset is given. A clear window, in which it stays under 1 just above the plasmon, is looked for only where the plasmon lies under 5 eV.", "At 633 nm, by axis, ε is −20 + 18i along a, 0.69 + 12i along b and −18 + 18i along c. Depending on the polarisation, it reflects 76% along a, 43% along b and 74% along c, a contrast of 33 points.", "The absorption of a small sphere of it in water has no strong, clear peak between 0.5 and 5 eV, but rises to 67 μm² per μm³ by 5 eV. The sphere's plasmon needs ε₁ near −3.5 and a small ε₂.", "From 1.84 eV to 4.18 eV, ε₁ is negative for one polarisation and positive for another, and that is the widest of several such stretches. But to count as hyperbolic it has to be larger in size than ε₂ in both, and no such range is 0.05 eV wide. Within that stretch it comes nearest at 2.96 eV, where ε is −5.2 + 7.4i along a, 4.9 + 11i along b and −3.4 + 8.4i along c.", "The remaining notes are on the crystal's structure and ground state.", "Another structure of this formula, one from OQMD in space group Imm2, lies 36 meV per atom below the crystal."]}, "run_times": {"this_property": ["r²SCAN single point with independent-particle optics (12 atoms, 243 k-points, 175 bands, k·p interpolation between the k-points): 3.1 min on 4 vCPUs (Intel Xeon)."]}}